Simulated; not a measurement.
{"formula": "Sr2AgAu2", "space_group": "Immm", "property": "orbital make-up of the electronic states", "method": {"name": "r²SCAN, with Löwdin's projections of the states", "program": "our DFT code", "known_error": "In our tests on 61 crystals, our DFT code and VASP agreed within 0.05 eV on a centre and 1 point on a share nine times in ten, but another choice of orbitals often changes a share by 10 to 60% of itself, and typically moves a centre by 0.1 eV, or by 0.3 for an early metal's d and 0.7 for a metal's p."}, "notes": ["Our DFT code projects the states on free atoms' orbitals, made orthogonal by Löwdin's method, and our own script averages over energy, so counts and shares are approximate.", "A shell's centre is the mean energy of the middle 80% of its filled states, over all its element's atoms, and its marks are the means around their 10% and 90% points. Its count includes its share of the bonds, so a formally empty shell has one too.", "Energies are from the Fermi level, and states are counted down to −12 eV. A shell may have gaps between its marks, so its centre is a mean and needn't be a level. Weight in a distant band can pull a mark far out, and the centre too.", "Densities of states are of both spins, and are converged to about 5%, except beside narrow peaks and in dips. Those at the Fermi level are averaged over about 0.1 eV, so beside a steep edge they take in its tail.", "The empty d shell of Sr is projected on for the shares, and not for the counts.", "The d shell of Sr is wide enough to take in part of the neighbours' states, so its weight at the Fermi level can be too high.", "These states are calculated without spin–orbit coupling, which would split Au 5d."], "caution": "Some of these results are doubtful; see the notes after them.", "values": {"filled_shells": {"Ag 4d": {"electrons_per_atom": 9.9, "centre_eV": -4.71, "lower_mark_eV": -5.5, "upper_mark_eV": -3.7}, "Au 5d": {"electrons_per_atom": 9.8, "centre_eV": -4.61, "lower_mark_eV": -5.4, "upper_mark_eV": -3.7}}, "states_at_the_fermi_level_per_eV_per_atom": 0.44, "mean_states_per_eV_per_atom_in_ranges_from_the_fermi_level": {"−1.5 to 0 eV": 0.34, "−0.3 to 0 eV": 0.44, "0 to 0.3 eV": 0.33, "0 to 1.5 eV": 0.57}, "shares_at_the_fermi_level_percent": {"Sr 4d": 52, "Au 5d": 4, "Ag 4d": 2, "the rest": 42}, "states_at_the_fermi_level_per_eV_per_atom_of_its_element": {"Sr 4d": 0.57, "Ag 4d": 0.034, "Au 5d": 0.048}}, "structure": {"cell": {"a": 4.429, "b": 6.716, "c": 8.937}, "sites": [["Sr", "4i", 0, 0, 0.2889], ["Ag", "2b", 0, 0.5, 0.5], ["Au", "4g", 0, 0.2843, 0]], "relaxed_in": "r²SCAN", "starting_structure": "a calculated one from the Open Quantum Materials Database"}, "ground_state": {"method": "r²SCAN", "program": "our DFT code", "energy_above_hull_meV_per_atom": 33, "magnetic_order": "none"}, "notes_on_the_results": {"notes": ["Within 1.5 eV of the Fermi level the density of states, per eV and atom and averaged over about 0.1 eV, is highest (0.79) at +1.25 eV. Within 1.5 eV of the Fermi level it is lowest (0.27) at the lower end of that range.", "The rest of the states lies in shells that aren't named, such as most elements' outer s, or in no orbital, as between the atoms. At the Fermi level it is so large that the named shells are a poor description. Most metals' empty p shells aren't projected on, so their neighbours' counts and shares take in part of that weight.", "The remaining notes are on the crystal's structure and ground state.", "The crystal's relaxation began in space group C2/m with 5 atoms in the primitive cell, and ended within 0.03 Å of the higher symmetry of space group Immm.", "Another structure of this formula, one from Alexandria in space group C2/m, lies 14 meV per atom below the crystal."]}, "run_times": {"this_property": ["Our DFT code, r²SCAN single point with density of states, 2 runs (5 atoms, 9×9×9 k-mesh, 17×17×17 k-mesh for the density of states): 25 to 27 s each on 16 vCPUs (AMD EPYC).", "Of these, the runs added for the analysis of the shells (methods run: r²SCAN) used 6.7 vCPU-minutes.", "Of these, the runs added for the analysis of the Fermi level (methods run: r²SCAN) used 7.2 vCPU-minutes.", "A calculation may also rest on runs that weren't added for it."]}}